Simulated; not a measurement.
{"step": "Zn(C2H5)F* → Zn(C2H5)* + F*", "face": "Ru(0001)", "about": "Part of a network of reactions for the thermal atomic layer deposition of Ru on itself. The slab was cut from the crystal at rev-vdW-DF2's lattice (a = 2.711, c = 4.276 Å), and is 6.4 Å thick, with its lowest 50% of atoms held. In rev-vdW-DF2's tests of this slab with Cl, CO and an adatom, a finer k-mesh than the energies' moved an energy of adsorption by up to 0.01 eV (0.5%), a wider cell (where the site was the same) by 0.01 eV (0.6%), and more held layers by 0.07 eV (3.3%), where the percentages are of those energies' mean size.", "method": "Plane-wave PAW DFT in our DFT code. rev-vdW-DF2 made the structures and vibrations, from starts that learned potentials proposed, and r²SCAN+rVV10, optB88-vdW and RPBE are single points on those structures. optB88-vdW is close kin to rev-vdW-DF2, so their agreement shows little, and RPBE has no dispersion, so it binds large fragments too weakly. A star marks what is adsorbed. Each fragment is alone in its cell on a clean face, where a film that grows is crowded and rough. Energies are electronic, with no zero-point energy unless they say so. The slab is Ru64, with its lowest 32 atoms held, in a cell of 1.02 nm² by 25 Å, with a dipole correction. Its k-mesh is 2×2 shifted for structures and 3×3 shifted for energies, which are extrapolated from a Gaussian smearing of 0.2 eV. Each energy had a search for lower electronic states. rev-vdW-DF2's also tested for a magnet, and the other methods have spin only where it found one. Wavenumbers are with the slab held still, so by the reduced mass the stretch of a bond to one of its atoms is too low, by up to about half where that atom is much the lighter. Reactants and products are each at their lowest found, and apart, from runs that aren't among those timed here. Free molecules and solids were relaxed in rev-vdW-DF2 too, in cells and meshes of their own, and each method has one cutoff for them and the slab. Atoms count as bonded within 1.22 times the sum of their covalent radii plus 0.1 Å, and hollows of different stacking aren't told apart.", "search": "The learned potential PET-MAD began 18 scans and 40 guesses with the bonds half made, and refined the lowest, which it also tried at 24 other places. Another learned potential climbed from 32 copies of the lowest tops. DFT tried 5 of the lowest paths, and a lower one may exist. Moves between sites and conformers are taken to be faster than the step. One calculator jumped between all these structures, which is the likely cause of any warning on its trajectory's energy.", "known_errors": ["Against 15 barriers of small molecules on Ru, Rh, Ir and NiAl, derived from measurements (three are those of functionals that match molecular beams, one of them RPBE), the mean absolute error was 0.41 eV (46% of the mean size) in rev-vdW-DF2, 0.50 (55%) in r²SCAN+rVV10, 0.35 (39%) in optB88-vdW and 0.16 (18%) in RPBE. On average rev-vdW-DF2 put the 7 from the gas 0.56 eV (77%) too low, the 5 splittings on the surface 0.29 eV (31%) too low and the 3 recombinations 0.28 eV (22%) too high. In rev-vdW-DF2, 29 differences between them of over 0.2 eV (0.87 on average) were 58% off, and 86% had the right sign. So rev-vdW-DF2 missed our pass mark (0.2 eV and 25%, with differences under 50% off and 85% right in sign). RPBE met it. Trends between faces are barely tested. No measured case had a halogen, a precursor or a large ligand, or was on Mo or a silicide.", "In all 26 whole reactions that were checked against tabulated enthalpies (of metal halides, carbonyls and RuO₄), all four methods put the way from the gaseous precursor to the film too far uphill, by a mean 1.6 to 1.9 eV a molecule (47% to 57% of the mean size). Their spread doesn't show this error, and how it's shared among the steps is unknown.", "A random 162 steps were searched again on PET-MAD alone, about three times as hard and from another seed. In rev-vdW-DF2 its top was over 0.1 eV lower (about 14% of a typical barrier) in 24, and that much higher in 11. Only 10 of the lower ones were converged saddles that lead to the products, and those were at most 0.5 eV lower.", "As a test of the program alone, VASP made r²SCAN+rVV10 single points on the same structures for 1099 steps of smaller fragments without spin. Its barriers differed from our DFT code's by a mean 0.004 eV (0.6% of their mean size), and by at most 0.03."], "outcome": "The top is a saddle that was converged on DFT's forces, with a negative curvature along its mode. DFT relaxations from its two sides gave the structures before and after it. Those could stop at 0.05 eV/Å, so either may be a shelf and no true minimum.", "top_above_the_reactants_eV": {"rev-vdW-DF2": 0.1, "r²SCAN+rVV10": 0.15, "optB88-vdW": 0.1, "RPBE": -0.07, "range": "0.22 eV, 210% of their mean size (0.05 eV without RPBE)"}, "top_above_the_free_molecule_eV": {"rev-vdW-DF2": -1.37, "r²SCAN+rVV10": -1.71, "optB88-vdW": -1.42, "RPBE": -0.55, "range": "1.16 eV, 92% of their mean size (0.34 eV without RPBE)", "signs": "agree"}, "reaction_energy_eV": {"rev-vdW-DF2": -0.06, "r²SCAN+rVV10": 0.0, "optB88-vdW": -0.04, "RPBE": -0.21, "range": "0.21 eV, of values near zero (0.06 eV without RPBE)", "signs": "too near zero to tell"}, "rates": {"about": "By transition-state theory, at kT/h over the highest in free energy of the top and the two sides, with no tunnelling, diffusion or count of equivalent paths. Where two fragments meet, a constant is per site, and is to be multiplied by both coverages. The adsorbate's atoms vibrate harmonically on a rigid slab, with imaginary modes and those under 50 cm⁻¹ raised to that, which understates the entropy of what is loosely bound.", "°C": [200, 300, 400], "forward": {"rev-vdW-DF2_zero_point_change_to_the_top_eV": 0.01, "rev-vdW-DF2_prefactor_over_the_top_at_300_°C_per_s": "1.3e+13", "log10_rate_constant_per_s": {"rev-vdW-DF2": [12.0, 12.2, 12.4], "r²SCAN+rVV10": [11.4, 11.7, 11.9], "optB88-vdW": [12.0, 12.2, 12.3], "RPBE": [13.0, 13.1, 13.1], "range": [1.6, 1.4, 1.2], "range_without_RPBE": [0.6, 0.5, 0.5]}}, "backward": {"rev-vdW-DF2_zero_point_change_to_the_top_eV": -0.01, "rev-vdW-DF2_prefactor_over_the_top_at_300_°C_per_s": "5.5e+12", "log10_rate_constant_per_s": {"rev-vdW-DF2": [11.1, 11.4, 11.6], "r²SCAN+rVV10": [11.2, 11.5, 11.7], "optB88-vdW": [11.3, 11.6, 11.8], "RPBE": [10.6, 11.0, 11.3], "range": [0.7, 0.6, 0.5], "range_without_RPBE": [0.2, 0.2, 0.2]}}, "from_the_gas": {"about": "Of an ideal gas that is trapped at every collision, and then either leaves or takes this step, on 15 sites a nm².", "collisions_per_site_and_s_at_10_Pa": [7600.0, 6900.0, 6400.0], "log10_chance_per_collision": {"rev-vdW-DF2": [0.0, 0.0, 0.0], "r²SCAN+rVV10": [0.0, 0.0, 0.0], "optB88-vdW": [0.0, 0.0, 0.0], "RPBE": [0.0, 0.0, -0.1], "range": [0.0, 0.0, 0.1], "range_without_RPBE": [0.0, 0.0, 0.0]}}}, "in_rev-vdW-DF2": {"apart": {"Zn(C2H5)F*": "Zn to 3 Ru; F to 1 Ru", "Zn(C2H5)*": "Zn to 3 Ru", "F*": "F to 3 Ru"}, "along_the_path": {"before": {"eV_against_the_top_on_the_structures_mesh": -0.1, "parting_Zn1–F9_Å": 2.03, "bonded": "Zn to 3 Ru; F to 1 Ru"}, "top": {"eV_against_the_top_on_the_structures_mesh": 0.0, "parting_Zn1–F9_Å": 2.48, "bonded": "Zn to 3 Ru; F to 1 Ru"}, "after": {"eV_against_the_top_on_the_structures_mesh": -0.12, "parting_Zn1–F9_Å": 3.34, "bonded": "Zn to 3 Ru; F to 3 Ru"}}, "at_the_top": {"bonds_to_the_slab_Å": {"Zn1–Ru(s)": [2.68, 2.69, 2.71], "F9–Ru(s)": [2.08]}, "own_bonds_Å": {"Zn1–C2": 1.98, "C2–H3": 1.1, "C2–H4": 1.1, "C2–C5": 1.52, "C5–H6": 1.1, "C5–H7": 1.1, "C5–H8": 1.1}, "bader_charge_e": -0.34, "bader_charges_e": {"Zn1": 0.55, "C2": -0.25, "H3": 0.01, "H4": 0.0, "C5": 0.04, "H6": -0.01, "H7": -0.01, "H8": -0.0, "F9": -0.67}, "work_function_eV": {"clean": 5.3, "with_it": 5.19}, "d_band_centre_of_the_bonded_atoms_when_clean_eV": -1.46, "largest_move_of_a_slab_atom_Å": 0.06, "wavenumbers_cm-1": "115i 23 38 48 56 57 66 129 215 225 383 490 605 884 920 990 1105 1202 1361 1400 1440 1442 2913 2947 2969 2982 3005", "structure_Å": "Zn1 0.00 0.00 2.17; C2 0.44 0.29 4.08; H3 -0.45 0.76 4.52; H4 0.55 -0.72 4.51; C5 1.69 1.13 4.25; H6 1.58 2.13 3.79; H7 2.58 0.66 3.80; H8 1.92 1.30 5.32; F9 -2.22 -1.07 1.89; Ru(s) -1.38 -0.79 0.01; Ru(s) 0.02 1.62 0.01; Ru(s) 1.40 -0.78 0.01"}}, "notes": ["No barrier was sought between the gas and its adsorbed state.", "In RPBE the top lies below the reactants or the products, so the barrier is only the rise to the higher of those."], "run_times": ["a search for a fragment's poses with the learned potential PET-MAD (73 atoms): 368 s on 16 vCPUs (Intel Xeon).", "a search for a step's saddles with the learned potential PET-MAD (73 atoms): 822 s on 16 vCPUs (AMD EPYC).", "rev-vdW-DF2 search for a saddle and its ends in our DFT code, with the learned potential PET-MAD choosing the steps, 2 runs (73 atoms): 362 to 1,767 s each on 16 vCPUs (AMD EPYC, Intel Xeon).", "rev-vdW-DF2 relaxation of a slab in our DFT code (64 atoms): 29 s on 16 vCPUs (AMD EPYC).", "rev-vdW-DF2 single point on a slab in our DFT code, with a search for lower electronic states, 3 runs (64 to 73 atoms): 18 to 833 s each on 16 vCPUs (AMD EPYC, Intel Xeon).", "r²SCAN+rVV10 single point on a slab in our DFT code, with a search for lower electronic states, 2 runs (64 to 73 atoms): 115 to 673 s each on 16 vCPUs (AMD EPYC, Intel Xeon).", "optB88-vdW single point on a slab in our DFT code, with a search for lower electronic states, 2 runs (64 to 73 atoms): 35 to 67 s each on 16 vCPUs (AMD EPYC).", "RPBE single point on a slab in our DFT code, with a search for lower electronic states, 2 runs (64 to 73 atoms): 31 to 119 s each on 16 vCPUs (AMD EPYC, Intel Xeon).", "searches for saddles and their ends with a learned potential, and not DFT (73 atoms): 5 s on one shared H100.", "rev-vdW-DF2 force constants of an adsorbate by finite differences in our DFT code, 2 runs (73 atoms): 361 to 1,514 s each on 16 vCPUs (AMD EPYC, Intel Xeon)."]}